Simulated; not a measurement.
{"formula": "HfTi2Se6", "space_group": "P-31m", "property": "plasma frequency and Fermi velocity", "method": {"name": "r²SCAN+rVV10", "program": "The DFT code and BoltzTraP2 26.3.1", "known_error": "In our tests on 28 metals, its plasma frequencies missed the measured ones by 13% in the median and were mostly too high, most of all in the magnets Fe and FeSn, at 1.7 and 2.6 times the measured."}, "notes": ["BoltzTraP2 interpolated the bands from 898 irreducible k-points. The sums over the Fermi surface are at 300 K, without spin–orbit coupling. The plasma frequency is Drude's, unscreened. All electrons are taken to have one mean free path λ, which isn't calculated. Correlations that make electrons heavier are left out."], "caution": "Some of these results are doubtful; see the notes after them.", "values": {"plasma_frequency_eV": 0.52, "rms_fermi_velocity_1e5_m_per_s": 2.4, "resistivity_times_mean_free_path_1e-16_ohm_m2": 508, "lowest_plasma_frequency_eV": 0.21, "highest_plasma_frequency_eV": 0.61, "resistivity_times_mean_free_path_along_best_axis_1e-16_ohm_m2": 377, "resistivity_times_mean_free_path_along_worst_axis_1e-16_ohm_m2": null}, "structure": {"cell": {"a": 6.271, "c": 6.118}, "sites": [["Hf", "1a", 0, 0, 0], ["Ti", "2c", "1/3", "2/3", 0], ["Se", "6k", 0.3435, 0, 0.2503]], "relaxed_in": "r²SCAN+rVV10", "starting_structure": "a calculated one from the Alexandria database"}, "ground_state": {"method": "r²SCAN+rVV10", "program": "dft", "energy_above_hull_meV_per_atom": 13, "magnetic_order": "none"}, "notes_on_the_results": {"notes": ["The plasma frequency is 0.61 eV in the ab plane and 0.21 along c, with a root mean square of 0.52. On their own k-mesh, these sums have 0.041 states per eV and atom at the Fermi level.", "The resistivity times λ is 377 × 10⁻¹⁶ Ω m² in the ab plane and 1700 along c, with a harmonic mean of 508. A product of over 999 isn't given as a value, since it is only rough, and the k-mesh's noise can make it far too low.", "In this method it has few carriers, whose number rests on a slight overlap of the bands, so these figures are only rough.", "The remaining notes are on the crystal's structure and ground state.", "The ground state's bands, in r²SCAN+rVV10, touch or overlap only slightly, and that functional can close a real gap.", "Spin–orbit coupling takes the ground state's density of states at the Fermi level from 0.05 to 0.10 per eV per atom."]}, "run_times": {"this_property": ["r²SCAN+rVV10 single point with band energies, 7 runs (9 atoms, 7×7×7 k-mesh): from 7 s (bands at 65 k-points) to 27 s (bands at 898 k-points) on 16 vCPUs (AMD EPYC), summing to 1.7 min.", "BoltzTraP2, band interpolation and Boltzmann transport, 4 runs (9 atoms, 6 bands): from 3 s (138 irreducible k-points) to 9 s (898 irreducible k-points) on 4 vCPUs (AMD EPYC), summing to 23 s.", "Together these used 28 vCPU-minutes."]}}